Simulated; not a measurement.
{"formula": "AgGa2Te4", "space_group": "P-42m", "property": "electric field gradients and quadrupole couplings", "method": {"name": "r²SCAN+rVV10", "program": "dft", "known_error": "In our tests on 74 crystals, 83 quadrupole couplings of various elements lay typically 10% from the measured ones, and within 25% four times in five, though small ones can be far off."}, "notes": ["The gradients are for atoms at rest. Vzz is the tensor's principal value of largest size. A coupling is the size of eQVzz/h, for the isotope's tabulated quadrupole moment Q (Stone, IAEA, INDC(NDS)-0833, 2021).", "Spin–orbit coupling is left out, which can move the gradients at and beside Te. In our tests it moved some heavy elements' by next to nothing, and Bi's in Bi₂Se₃ by over half."], "caution": "Some of these results are doubtful; see the notes after them.", "structure": {"cell": {"a": 5.732, "c": 6.582}, "sites": [["Ag", "1a", 0, 0, 0], ["Ga", "2f", 0.5, 0, 0.5], ["Te", "4n", 0.2715, 0.2715, 0.2487]], "relaxed_in": "r²SCAN+rVV10", "starting_structure": "a calculated one from the Alexandria database"}, "values": {"sites": {"Ag": {"Vzz_1e21_V_per_m2": -4.0, "asymmetry": 0.0}, "Ga": {"Vzz_1e21_V_per_m2": 1.33, "asymmetry": 0.37, "Vzz_axis": "at right angles to c", "isotope": "69Ga", "quadrupole_coupling_size_MHz": 5.52, "highest_NQR_line_MHz": 2.82}, "Te": {"Vzz_1e21_V_per_m2": 16.6, "asymmetry": 0.8}}}, "ground_state": {"method": "r²SCAN+rVV10", "program": "dft", "energy_above_hull_meV_per_atom": 47, "magnetic_order": "none"}, "notes_on_the_results": {"notes": ["By Löwdin's projections, Ga's p orbital along the axis of Vzz holds 0.63 electrons, and the two across it 0.65 each on average. These counts move charge from anions to cations, so they compare only between sites with like neighbours, and to about 0.03 electron. In our tests an imbalance of under 0.2 electron followed the gradient poorly.", "At Ag and Te, a coarser mesh of k-points may change the gradient by up to a quarter, or by 0.04 × 10²¹ V/m² where it is small."]}, "run_times": {"this_property": ["r²SCAN+rVV10 single point with electric field gradients, 2 runs (7 atoms): 15 s (864 k-points) and 21 s (1,764 k-points) on 16 vCPUs (AMD EPYC).", "r²SCAN+rVV10 single point (7 atoms, 400 k-points): 30 s on 4 vCPUs (AMD EPYC).", "Together these used 12 vCPU-minutes."]}}